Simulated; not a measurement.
{"formula": "LaPt6B2", "space_group": "P6/mmm", "property": "electric field gradients and quadrupole couplings", "method": {"name": "r²SCAN", "program": "dft", "known_error": "These runs use's own PAW data, which differ from the ground state's."}, "notes": ["The gradients are for atoms at rest. Vzz is the tensor's principal value of largest size. A coupling is the size of eQVzz/h, for the isotope's tabulated quadrupole moment Q (Stone, IAEA, INDC(NDS)-0833, 2021).", "Spin–orbit coupling is left out, which can move the gradients at and beside Pt. In our tests it moved some heavy elements' by next to nothing, and Bi's in Bi₂Se₃ by over half.", "We haven't compared a gradient at Pt with measurement, so the known error doesn't cover it."], "caution": "Some of these results are doubtful; see the notes after them.", "values": {"sites": {"La": {"Vzz_1e21_V_per_m2": 17.1, "asymmetry": 0.0, "isotope": "139La", "quadrupole_coupling_size_MHz": 85.3, "highest_NQR_line_MHz": 18.3}, "Pt": {"Vzz_1e21_V_per_m2": 21.2, "asymmetry": 0.15, "Vzz_axis": "at right angles to c"}, "B": {"Vzz_1e21_V_per_m2": -0.11, "asymmetry": 0.0, "isotope": "11B", "quadrupole_coupling_size_MHz": 0.112, "highest_NQR_line_MHz": 0.056}}}, "structure": {"cell": {"a": 5.634, "c": 5.527}, "sites": [["La", "1a", 0, 0, 0], ["Pt", "6i", 0.5, 0, 0.248], ["B", "2d", "1/3", "2/3", 0.5]], "relaxed_in": "r²SCAN", "starting_structure": "a calculated one from the Alexandria database"}, "ground_state": {"method": "r²SCAN", "program": "dft", "energy_above_hull_meV_per_atom": 0, "magnetic_order": "none"}, "notes_on_the_results": {"notes": ["By Löwdin's projections in the DFT code, Pt's d orbitals hold 8.90 electrons, and dxy + dx²−y² − (dxz + dyz)/2 − dz² is −0.22, with z along the axis of Vzz. These counts move charge from anions to cations, so they compare only between sites with like neighbours, and to about 0.03 electron. A positive imbalance makes Vzz more positive, but uneven p orbitals, which aren't counted, often outweigh it.", "The gradient at Pt is what is left of large parts that cancel.", "At La and B, a coarser mesh of k-points may change the gradient by up to a quarter, or by 0.04 × 10²¹ V/m² where it is small."]}, "run_times": {"this_property": ["r²SCAN single point with electric field gradients (9 atoms, 15×15×15 k-mesh): 55 s on 4 vCPUs (Intel Xeon).", "r²SCAN single point with electric field gradients on a coarser k-mesh as a check (9 atoms, 12×12×12 k-mesh): 81 s on 4 vCPUs (Intel Xeon).", "r²SCAN single point (9 atoms, 9×9×9 k-mesh): 22 s on 4 vCPUs (AMD EPYC).", "Together these used 11 vCPU-minutes."]}}